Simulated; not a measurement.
{"formula": "BaBi2Te4", "space_group": "Cmcm", "property": "dielectric response", "method": {"name": "r²SCAN perturbation theory for the field, and r²SCAN+rVV10 finite displacements for the vibrations, at 0 K", "program": "dft", "known_error": "In our tests of r²SCAN on salts of Pb or Bi, without spin–orbit coupling, the electronic permittivity was typically 26% too low where it was over 10 (6 crystals)."}, "notes": ["The indices and the reflectance, at normal incidence, hold well below the gap and above the vibrations, and the polarisability is by Clausius and Mossotti's relation. A single permittivity is a mean over directions, and the single index and the reflectance follow from the mean electronic permittivity. The principal indices are listed lowest first, and the birefringence is their spread.", "Tensors have x along a and y in the plane of a and b, and a Born tensor is that of the atom at its site's listed position, with a row for each direction of the field. An element's sites are numbered in the structure's order.", "The listed frequencies are harmonic, at Γ and transverse, with each degenerate set given once, and a negative one is imaginary. Stability away from Γ wasn't calculated.", "The remaining notes are on the crystal's structure and ground state.", "Without spin–orbit coupling, the gap in r²SCAN+rVV10 of a compound of Pb, Bi or Po can be far wider than the real one, as it is in PbTe and Bi₂Te₃.", "With spin–orbit coupling a gap in r²SCAN+rVV10 is usually too narrow, so it needn't be nearer the real one than the gap without."], "caution": "Some of these results are doubtful; see the notes after them.", "structure": {"cell": {"a": 4.537, "b": 14.76, "c": 15.5}, "sites": [["Ba", "4c", 0, 0.1119, 0.25], ["Bi", "8f", 0, 0.365, 0.0686], ["Te", "4a", 0, 0, 0], ["Te", "4c", 0, 0.4426, 0.25], ["Te", "8f", 0, 0.2703, 0.6137]], "relaxed_in": "r²SCAN+rVV10", "starting_structure": "a calculated one from the Alexandria database"}, "values": {"static_permittivity": null, "electronic_permittivity": 16.4, "ionic_permittivity": null, "refractive_index": 4.05, "principal_refractive_indices": [3.759, 3.904, 4.462], "birefringence": 0.702, "reflectance_below_the_gap": 0.365, "electronic_polarisability_Å3_per_formula_unit": 51.9, "static_permittivity_tensor": null, "electronic_permittivity_tensor": [[19.9, 0, 0], [0, 15.2, 0], [0, 0, 14.1]], "born_charges_e": [{"site": "Ba", "mean": 3.15, "tensor": [[2.89, 0, 0], [0, 3.62, 0], [0, 0, 2.95]]}, {"site": "Bi", "mean": 6.46, "tensor": [[8.21, 0, 0], [0, 5.36, 0.98], [0, 1.82, 5.81]]}, {"site": "Te1", "mean": -4.74, "tensor": [[-7.34, 0, 0], [0, -4.85, 1.26], [0, 0.99, -2.02]]}, {"site": "Te2", "mean": -3.54, "tensor": [[-1.63, 0, 0], [0, -2.88, 0], [0, 0, -6.13]]}, {"site": "Te3", "mean": -3.89, "tensor": [[-5.17, 0, 0], [0, -3.3, -0.25], [0, 0.25, -3.21]]}], "infrared_active_frequencies_cm-1": [-23, 13, 24, 25, 54, 56, 62, 70, 76, 89, 95, 98, 111, 112, 115, 117, 122, 129], "permittivity_that_each_adds": null, "other_optical_frequencies_cm-1": [20, 37, 39, 39, 43, 50, 50, 51, 64, 82, 91, 93, 94, 102, 106, 107, 109, 114, 122, 128, 137], "highest_polar_longitudinal_frequency_cm-1": 148}, "ground_state": {"method": "r²SCAN+rVV10", "program": "dft", "energy_above_hull_meV_per_atom": 50, "magnetic_order": "none"}, "notes_on_the_results": {"notes": ["The least direct gap is only 0.81 eV in r²SCAN+rVV10, whose gaps are usually too narrow, and spin–orbit coupling is left out, so the electronic permittivity and the figures that follow from it may be far off.", "The static permittivity is too unsure to count as a result. A vibration at Γ is imaginary, at 23i cm⁻¹, so in r²SCAN+rVV10 the crystal would distort, unless zero-point motion or heat holds it. The ions' response holds only at a minimum. Moving the atoms along the vibration at 23i cm⁻¹ would lower the space group to Cmc2_1. From the electrons and the real vibrations alone, the static permittivity would be 341 along a, 65.3 along b and 56.9 along c, with a mean of 154. That leaves out a polar vibration that came out imaginary or at zero, so a real crystal's value may be far higher for a field along that vibration's dipole.", "The lowest optical vibration's kinetic energy is 72% Te, 17% Ba and 11% Bi, and the highest one's 79% Te and 15% Bi.", "By site, the lowest vibration's kinetic energy is 59% Te1, 17% Ba, 12% Te3 and 11% Bi.", "Spin–orbit coupling closes the gap in r²SCAN+rVV10, so these values, which leave it out, may be far off.", "The structure's symmetry forbids piezoelectricity.", "The remaining notes are on the crystal's structure and ground state.", "Spin–orbit coupling takes the ground state's density of states at the Fermi level from 0.00 to 0.07 per eV per atom."]}, "run_times": {"this_property": ["r²SCAN+rVV10 finite-difference Γ-point phonons with their ground state, 2 runs (14 atoms): 2.7 min (48 k-points) and 6.4 min (192 k-points) on 16 vCPUs (Intel Xeon).", "r²SCAN DFPT permittivity and Born charges with their ground state (14 atoms, 48 k-points, 225-point k-mesh for the density and further k-points of its own for the field's response): 4.5 min on 16 vCPUs (Intel Xeon).", "Together these used 3.6 vCPU-hours."]}}